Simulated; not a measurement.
{"formula": "V2Mo5Cr", "space_group": "Pbam", "property": "relaxed structure and formation energy", "method": {"name": "r²SCAN", "program": "dft", "known_error": "On magnetic metals in our tests, it missed measured formation enthalpies by 0.08 eV per atom and volumes by 2% on average. Its competing phases and elements may have used any of our builds. Put on one zero, their energies agreed within 0.13 meV per atom in nine of ten, but about one magnetic run in fifty ended in another state."}, "notes": ["A learned potential took the relaxation's first steps, and DFT finished it. No distortion of lower symmetry was looked for, except any that an order of spins or orbitals brings, so the crystal may be unstable against one.", "The hull is built from a list of measured and predicted phases of these elements, in the same method. Most of those were relaxed by a learned potential and then loosely by DFT, which in a few left the potential's cell as it was.", "In our tests the cohesive energies of 22 transition metals missed by 0.4 eV per atom on average, and a compound carries its elements' errors in proportion.", "The states at the Fermi level are averaged over about 0.1 eV.", "A label such as Mo1 counts that element's sites, in the structure's order.", "The formation energy is relative to bcc V, bcc Mo and antiferromagnetic bcc Cr.", "Our list of phases has no other structure of this formula, so none was compared.", "r²SCAN puts the magnetic metals Cr, Fe and Co too low in energy beside many of their compounds, so one that has been made can seem unstable, most of all where that element is among its competing phases. In our tests, the formation energies of CoSb, Co₂P, Zr₂Co, HfCo₂, FeGe, FeSi and Cr₃Si lay about 0.1 to 0.2 eV per atom above measured ones, but those of Pt's alloys with Cr or Fe (CrPt₃, FePt, FePt₃ and Fe₃Pt) lay about as far below.", "r²SCAN can give a metal moments that are too large, or that the real one lacks, and can choose the wrong order."], "structure": {"cell": {"a": 6.149, "b": 12.307, "c": 3.086}, "sites": [["V", "4g", 0.2482, 0.1243, 0], ["Mo", "2b", 0, 0, 0.5], ["Mo", "4g", 0.2428, 0.3773, 0], ["Mo", "4h", 0.0048, 0.7485, 0.5], ["Cr", "2d", 0, 0.5, 0.5]], "relaxed_in": "r²SCAN", "before_relaxation": {"source": "a calculated one from the Alexandria database", "space_group": "Pbam", "cell": {"a": 6.172, "b": 12.338, "c": 3.098}, "sites": [["V", "4g", 0.249, 0.124, 0], ["Mo", "2b", 0, 0, 0.5], ["Mo", "4g", 0.2406, 0.3782, 0], ["Mo", "4h", 0.006, 0.7489, 0.5], ["Cr", "2d", 0, 0.5, 0.5]]}}, "values": {"formation_energy_eV_per_atom": -0.031, "energy_above_hull_meV_per_atom": 71, "cohesive_energy_eV_per_atom": 5.15, "band_gap_eV": 0.0, "states_at_fermi_level_per_eV_per_atom": 0.44, "unenhanced_sommerfeld_coefficient_mJ_per_K2_per_mol_of_atoms": 1.04, "density_g_per_cm3": 9.01, "volume_Å3_per_atom": 14.6, "magnetic_order": "antiferromagnetic", "kind_of_order_is_decided_in_this_method": true, "net_moment_μB_per_formula_unit": 0.0, "dimensions_of_bonding": 3, "is_polar": false, "nearest_neighbours_Å": {"Mo–Cr": 2.63, "V–Mo": 2.65}, "neighbours": {"V": "10 Mo (6 at 2.65 to 2.69 and 4 at 3.04 to 3.11 Å), 2 Cr at 2.67 Å and 2 V at 3.09 Å", "Mo1": "4 V at 2.66 Å, 8 Mo (4 at 2.68, 2 at 3.09 and 2 at 3.10 Å) and 2 Cr at 3.07 Å", "Mo2": "2 Cr at 2.63 Å, 8 Mo (6 at 2.66 to 2.70 and 2 at 3.09 Å) and 4 V (2 at 3.04 and 2 at 3.11 Å)", "Mo3": "4 V (2 at 2.65 and 2 at 2.69 Å), 9 Mo (4 at 2.66 to 2.70 and 5 at 3.07 to 3.10 Å) and 1 Cr at 3.06 Å", "Cr": "8 Mo (4 at 2.63, 2 at 3.06 and 2 at 3.07 Å), 4 V at 2.67 Å and 2 Cr at 3.09 Å"}, "lowest_mixture_of_other_formulas": [{"formula": "VMo2", "space_group": "I4/mmm", "share_of_atoms": 0.5, "formation_energy_eV_per_atom": -0.131, "structure_is_from": "Alexandria"}, {"formula": "V2Mo7", "space_group": "P-3m1", "share_of_atoms": 0.375, "formation_energy_eV_per_atom": -0.098, "structure_is_by_analogy": true}, {"formula": "Cr", "share_of_atoms": 0.125}], "energy_above_that_mixture_meV_per_atom": 71}, "run_times": {"relaxation_and_ground_state": ["The learned potential PET-OMat, first guess at the structure, which DFT may not use (16 atoms): 8 s on 4 vCPUs (AMD EPYC).", "r²SCAN single point (16 atoms, 36 k-points, spin-polarised): 83 s on 4 vCPUs (Intel Xeon).", "r²SCAN single point, 5 runs (spin-polarised, light settings): from 44 s (16 atoms, 128 k-points) to 10 min (32 atoms, 80 k-points) on 16 vCPUs (Intel Xeon), summing to 22 min.", "r²SCAN relaxation, 5 runs (16 atoms, spin-polarised): from 30 s (180 k-points, 6 steps) to 1.8 min (360 k-points, 4 steps) on 16 vCPUs, summing to 6.3 min.", "r²SCAN single point, 6 runs (16 atoms, 128 k-points, light settings): from 12 s to 98 s (spin-polarised) on 4 vCPUs (Intel Xeon), summing to 5.2 min.", "r²SCAN single point, 27 runs (spin-polarised): from 12 s (16 atoms, 128 k-points, light settings) to 2.5 min (32 atoms, 80 k-points, light settings) on 16 vCPUs, summing to 21 min.", "r²SCAN single point with band energies (16 atoms, 360 k-points, bands at 269 k-points, spin-polarised): 86 s on 16 vCPUs (Intel Xeon).", "Together these used 14 vCPU-hours."]}}